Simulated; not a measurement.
{"formula": "MnRuRhAl", "space_group": "F-43m", "property": "relaxed structure and formation energy", "method": {"name": "r²SCAN", "program": "dft", "known_error": "On magnetic metals in our tests, it missed measured formation enthalpies by 0.08 eV per atom and volumes by 2% on average. Its competing phases and elements may have used any of our builds. Put on one zero, their energies agreed within 0.13 meV per atom in nine of ten, but about one magnetic run in fifty ended in another state."}, "notes": ["A learned potential took the relaxation's first steps, and DFT finished it. No distortion of lower symmetry was looked for, except any that an order of spins or orbitals brings, so the crystal may be unstable against one.", "The hull is built from a list of measured and predicted phases of these elements, in the same method. Most of those were relaxed by a learned potential and then loosely by DFT, which in a few left the potential's cell as it was.", "In our tests the cohesive energies of 22 transition metals missed by 0.4 eV per atom on average, and a compound carries its elements' errors in proportion.", "The states at the Fermi level are averaged over about 0.1 eV.", "Our list of phases has no other structure of this formula, so none was compared.", "r²SCAN can give a metal moments that are too large, or that the real one lacks, and can choose the wrong order."], "caution": "Some of these results are doubtful; see the notes after them.", "structure": {"cell": {"a": 5.982}, "sites": [["Mn", "4a", 0, 0, 0], ["Ru", "4c", 0.25, 0.25, 0.25], ["Rh", "4d", 0.75, 0.75, 0.75], ["Al", "4b", 0.5, 0.5, 0.5]], "relaxed_in": "r²SCAN", "before_relaxation": {"source": "a calculated one from the Alexandria database", "space_group": "F-43m", "cell": {"a": 6.005}, "sites": [["Mn", "4a", 0, 0, 0], ["Ru", "4c", 0.25, 0.25, 0.25], ["Rh", "4d", 0.75, 0.75, 0.75], ["Al", "4b", 0.5, 0.5, 0.5]]}}, "values": {"formation_energy_eV_per_atom": -0.659, "energy_above_hull_meV_per_atom": 8, "cohesive_energy_eV_per_atom": 5.3, "band_gap_eV": 0.0, "states_at_fermi_level_per_eV_per_atom": 0.47, "unenhanced_sommerfeld_coefficient_mJ_per_K2_per_mol_of_atoms": 1.11, "density_g_per_cm3": 8.87, "volume_Å3_per_atom": 13.38, "magnetic_order": "antiferromagnetic", "kind_of_order_is_decided_in_this_method": true, "net_moment_μB_per_formula_unit": 0.0, "dimensions_of_bonding": 3, "is_polar": false, "nearest_neighbours_Å": {"Mn–Rh": 2.59, "Mn–Ru": 2.59, "Ru–Al": 2.59}, "neighbours": {"Mn": "4 Ru at 2.59 Å, 4 Rh at 2.59 Å and 6 Al at 2.99 Å", "Ru": "4 Mn at 2.59 Å, 4 Al at 2.59 Å and 6 Rh at 2.99 Å", "Rh": "4 Mn at 2.59 Å, 4 Al at 2.59 Å and 6 Ru at 2.99 Å", "Al": "4 Ru at 2.59 Å, 4 Rh at 2.59 Å and 6 Mn at 2.99 Å"}, "lowest_mixture_of_other_formulas": [{"formula": "MnRh3Al2", "space_group": "P-3m1", "share_of_atoms": 0.5, "formation_energy_eV_per_atom": -0.97, "structure_is_by_analogy": true}, {"formula": "Ru2MnAl", "space_group": "Fm-3m", "share_of_atoms": 0.333, "formation_energy_eV_per_atom": -0.486, "structure_is_from": "the Materials Project"}, {"formula": "MnRu", "space_group": "Pm-3m", "share_of_atoms": 0.167, "formation_energy_eV_per_atom": -0.122, "structure_is_by_analogy": true}], "energy_above_that_mixture_meV_per_atom": 8}, "notes_on_the_results": {"notes": ["The formation energy is relative to antiferromagnetic δ-Mn (lower in r²SCAN than its usual form), hcp Ru, fcc Rh and fcc Al.", "In its magnetic order, a distortion shifts atoms by up to 0.01 Å, which is averaged out in the structure that is given."]}, "run_times": {"relaxation_and_ground_state": ["The learned potential PET-OMat, first guess at the structure, which DFT may not use (4 atoms): 11 s on 4 vCPUs (AMD EPYC).", "r²SCAN single point, 7 runs (spin-polarised): from 6 s (4 atoms, 6×6×6 k-mesh) to 24 s (8 atoms, 864 k-points) on 4 vCPUs (AMD EPYC), summing to 87 s.", "r²SCAN single point (16 atoms, 256 k-points, spin-polarised, light settings): 13 s on 16 vCPUs (AMD EPYC).", "r²SCAN relaxation (4 atoms, 9×9×9 k-mesh, spin-polarised, 4 steps): 12 s on 4 vCPUs (AMD EPYC).", "r²SCAN relaxation, 2 runs (spin-polarised, 4 steps): 10 s (8 atoms, 392 k-points) and 11 s (4 atoms, 16×16×16 k-mesh) on 16 vCPUs (AMD EPYC).", "r²SCAN single point with band energies (8 atoms, 864 k-points, bands at 213 k-points, spin-polarised): 21 s on 16 vCPUs (AMD EPYC).", "Together these used 22 vCPU-minutes."]}}